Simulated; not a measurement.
{"material": "amorphous SiO₂/largely crystalline HfO₂ with an oxide layer of 75% Zr and 25% Y", "family": "dipole layers between amorphous silica and largely crystalline hafnia", "design": {"dopant": "Y", "codopant": "Zr", "share": 75}, "added_cations_1e14_per_cm2": {"Y": 1.81, "Zr": 5.44}, "method": "Learned potentials made this structure. NEP89 quenched the two films, and PET-MAD relaxed them, and then, with every mass set to 25 u, melted the middle of the stack at 5000 K, held it at 3200 K for 4.5 ps, cooled it to 1400 K in 9 ps and then to 100 K, and relaxed it. r²SCAN at 500 eV (PAW, Γ point, dipole correction) then relaxed it for up to 12 steps, towards 0.12 eV/Å. Atoms tagged 0 stayed where the potentials put them, and those tagged 2 moved as one body. The undoped stacks' and crystalline oxides' values were calculated beforehand in the DFT code, with the same PAW files. A threshold shift is the vacuum step of a blank, which is the same stack with a layer of HfO₂, less this stack's.", "check_against_measurements": "This method missed its check: for six elements, differences between mean shifts were 0.32 V off, where 0.25 was allowed and predicting no change gives 0.44. That supports a large change's direction, and not its size. The other quantities are unchecked. Measured with Y alone, in other stacks: −0.14 V for 0.1 nm of its oxide, and −0.22 V for 0.7 nm (Zheng et al., IEEE Transactions on Electron Devices, 2022). No measured shift was compared for Zr.", "limits": "There is no silicon channel, gate metal or fixed charge, and the layer was put at the interface by hand. The potentials have no explicit long-range electrostatics. PET-MAD's energies favour large dipoles more than r²SCAN's do, so it probably exaggerates differences between layers. The slab's free faces can set its gap. The melt's height is fixed by an assumed volume for each oxide, which the added thickness mostly repeats.", "note": "This is one small glass. Its step scatters from glass to glass by 0.6 to 1.2 V, depending on the layer, so only the mean of many is a prediction. A state's shares are as the DFT code divides it among the atoms, and another division would give other shares.", "zero_of_the_shifts": "The blank only adds HfO₂ to HfO₂, which should shift nothing, yet its vacuum step lies 0.26 ± 0.05 V from that of the stack with no layer, for an unknown cause. So the zero of these shifts is unsure by about that much, and those from the blank were mostly more negative than the measured ones. This layer's mean shift is negative from the blank and positive from the stack with no layer, so the calculation doesn't show which way it moves a threshold.", "threshold_shift_of_all_cells_V": {"mean": -0.12, "standard_error": 0.061, "cells": 127, "mean_from_the_stack_with_no_layer": 0.141}, "r2SCAN": {"vacuum_step_hafnia_less_silica_eV": -1.876, "slab_gap_eV": 4.271, "highest_filled_state_shares": {"Si": 0.03, "O": 0.95, "Hf": 0.0, "Zr": 0.0, "Y": 0.02}, "lowest_empty_state_shares": {"Si": 0.0, "O": 0.44, "Hf": 0.53, "Zr": 0.03, "Y": 0.0}, "threshold_shift_V": 0.336, "largest_force_left_eV_per_angstrom": 0.102, "dopants": {"Y": {"effective_coordination_number": 4.3, "oxygen_bond_angstrom": 2.217, "share_of_its_oxygens_on_Si": 0.38, "share_of_its_oxygens_on_Hf": 0.5}, "Zr": {"effective_coordination_number": 5.19, "oxygen_bond_angstrom": 2.08, "share_of_its_oxygens_on_Si": 0.3, "share_of_its_oxygens_on_Hf": 0.48}}, "Si_O_Si_bridges": 44, "oxygens_on_one_Si": 8, "O_O_bonds": 0}, "structure_from_the_learned_potentials": {"cell_angstrom": [10.5, 10.5, 30.0], "elements": "Si O Si O O O O Si Si Si O Si Si O O O O O Si O O O Si Si O O Si O O Si Si O Si O O O O O Si O O Si O O O O O Si Si O O O O Si Si O O O O O O Si Si O O O O Si O Si O O O Hf Hf O Hf Hf O Hf Hf O O O O O O O O O Hf Hf Hf O O O O O O O Hf Hf Hf Hf O O O O Hf O O O Hf O O Hf O O O O O Hf O O O O O Hf O O O O Hf O Hf Hf Hf Hf O O O O O Hf Zr Y Zr Zr O Y O Zr O O O O Zr O O Zr O O O O O O O", "tags": "11111001000011011001110101010110000100111000010100101100000111001011101122211121121121111122211112121112121211111212221211212212111211111211122111111111111111111111111", "positions_angstrom": [[6.361, 6.929, 10.003], [1.795, 0.14, 14.38], [1.406, 2.565, 10.807], [4.675, 3.747, 12.944], [7.21, 0.427, 10.196], [4.228, 0.771, 6.434], [3.615, 0.023, 8.788], [10.178, 6.458, 10.602], [8.544, 1.323, 6.549], [1.654, 8.799, 7.054], [7.317, 7.693, 6.531], [6.32, 3.353, 6.586], [4.369, 10.058, 12.974], [7.338, 3.559, 10.382], [10.498, 6.438, 8.975], [6.65, 5.983, 11.27], [9.518, 7.92, 10.837], [3.289, 8.769, 6.884], [4.272, 9.977, 7.403], [6.836, 8.401, 10.339], [2.765, 3.016, 11.555], [3.829, 6.834, 16.45], [1.027, 1.058, 6.265], [5.949, 3.089, 9.675], [3.034, 5.487, 8.45], [5.26, 2.135, 10.821], [7.544, 6.204, 7.173], [3.018, 9.312, 12.489], [8.376, 9.32, 8.414], [5.226, 2.256, 12.468], [7.711, 4.749, 11.433], [3.107, 3.1, 7.56], [0.102, 6.146, 7.395], [7.594, 2.522, 6.001], [7.888, 10.376, 6.134], [9.75, 10.467, 10.362], [9.104, 5.886, 6.866], [1.35, 9.315, 8.595], [3.223, 4.298, 12.395], [8.158, 9.629, 12.272], [9.153, 5.258, 10.92], [2.081, 4.222, 8.095], [1.308, 1.248, 7.87], [0.946, 4.78, 7.087], [2.177, 1.953, 5.487], [3.356, 5.509, 11.303], [8.712, 1.345, 8.194], [6.889, 9.718, 11.225], [7.343, 9.203, 7.134], [6.665, 4.953, 6.593], [6.589, 1.763, 13.138], [1.139, 9.95, 6.007], [4.085, 1.174, 13.123], [3.969, 5.583, 9.787], [8.544, 0.18, 9.318], [5.803, 9.532, 7.525], [6.145, 2.661, 8.064], [0.892, 7.412, 6.745], [7.179, 6.339, 8.752], [7.621, 4.42, 13.014], [1.348, 3.58, 9.477], [9.608, 9.349, 11.534], [2.012, 0.276, 8.982], [4.918, 3.121, 5.749], [0.721, 6.384, 11.867], [10.025, 1.533, 5.905], [1.735, 1.012, 10.366], [1.683, 9.364, 13.399], [4.99, 4.37, 9.583], [3.613, 2.255, 6.26], [4.775, 6.979, 9.677], [5.464, 9.82, 11.875], [2.075, 9.757, 22.664], [9.081, 8.086, 23.795], [0.342, 5.649, 22.186], [0.308, 6.411, 20.228], [9.086, 2.764, 21.563], [9.274, 2.668, 17.41], [9.09, 4.66, 22.692], [3.896, 5.723, 18.183], [5.598, 8.085, 20.056], [7.332, 6.841, 23.922], [2.082, 4.706, 18.694], [7.305, 1.193, 21.356], [5.579, 1.693, 23.369], [3.829, 9.022, 20.469], [7.39, 1.676, 17.546], [9.381, 5.982, 14.352], [5.957, 6.794, 14.511], [5.604, 2.024, 19.509], [3.822, 0.358, 23.202], [7.323, 0.357, 23.213], [5.578, 8.094, 23.788], [5.582, 9.986, 18.949], [3.839, 3.746, 21.158], [9.092, 1.881, 19.56], [2.062, 1.983, 19.599], [3.833, 9.28, 24.505], [5.376, 1.844, 15.737], [9.082, 1.69, 23.385], [0.342, 0.5, 19.442], [2.103, 2.886, 17.637], [3.812, 0.413, 19.459], [3.842, 5.652, 22.185], [3.874, 6.435, 20.172], [2.08, 1.694, 23.367], [7.563, 6.944, 16.454], [2.07, 7.187, 21.988], [7.379, 5.727, 18.136], [3.858, 1.196, 21.359], [2.053, 9.94, 18.99], [3.547, 9.424, 16.514], [2.08, 2.788, 21.571], [5.592, 4.666, 22.682], [7.117, 4.263, 16.412], [0.32, 0.356, 23.212], [5.572, 7.186, 21.982], [3.831, 6.839, 23.925], [7.386, 6.436, 20.164], [0.327, 9.276, 24.513], [2.114, 4.604, 13.584], [7.297, 0.538, 19.396], [7.321, 9.278, 24.513], [1.968, 7.253, 18.324], [2.091, 4.664, 22.683], [0.332, 6.835, 23.932], [7.346, 3.745, 21.157], [7.346, 5.65, 22.184], [0.324, 3.738, 21.158], [0.929, 6.318, 16.174], [9.248, 7.159, 18.282], [5.58, 9.758, 22.653], [5.557, 2.86, 17.55], [0.23, 9.091, 20.43], [0.39, 5.626, 18.063], [9.077, 7.983, 20.137], [5.588, 2.782, 21.556], [2.077, 8.089, 23.793], [5.667, 7.288, 18.183], [7.378, 9.078, 20.418], [0.332, 1.201, 21.384], [9.084, 7.182, 21.987], [9.075, 9.753, 22.667], [2.025, 8.092, 20.137], [1.97, 8.113, 16.448], [7.264, 1.07, 15.028], [5.501, 8.02, 15.954], [3.655, 0.77, 15.613], [8.963, 9.863, 18.599], [0.67, 2.154, 14.179], [0.143, 9.036, 16.344], [0.77, 6.131, 13.883], [0.296, 9.492, 12.596], [3.774, 1.43, 17.656], [7.223, 9.517, 16.007], [3.858, 3.942, 17.153], [7.451, 5.461, 14.725], [0.379, 1.464, 17.676], [9.023, 4.547, 18.385], [8.837, 8.674, 16.895], [4.891, 9.664, 14.458], [1.699, 7.963, 14.257], [0.341, 2.511, 12.028], [0.414, 3.868, 16.931], [2.276, 2.254, 15.662], [5.713, 4.685, 18.607], [9.26, 2.053, 15.396]]}, "structure_after_r2SCAN": {"cell_angstrom": [10.5, 10.5, 30.0], "elements": "Si O Si O O O O Si Si Si O Si Si O O O O O Si O O O Si Si O O Si O O Si Si O Si O O O O O Si O O Si O O O O O Si Si O O O O Si Si O O O O O O Si Si O O O O Si O Si O O O Hf Hf O Hf Hf O Hf Hf O O O O O O O O O Hf Hf Hf O O O O O O O Hf Hf Hf Hf O O O O Hf O O O Hf O O Hf O O O O O Hf O O O O O Hf O O O O Hf O Hf Hf Hf Hf O O O O O Hf Zr Y Zr Zr O Y O Zr O O O O Zr O O Zr O O O O O O O", "tags": "11111001000011011001110101010110000100111000010100101100000111001011101122211121121121111122211112121112121211111212221211212212111211111211122111111111111111111111111", "positions_angstrom": [[6.386, 6.923, 10.016], [1.836, 0.288, 14.143], [1.31, 2.575, 10.741], [4.661, 3.762, 12.824], [7.181, 0.46, 10.127], [4.228, 0.771, 6.434], [3.615, 0.023, 8.788], [10.188, 6.475, 10.577], [8.544, 1.323, 6.549], [1.654, 8.799, 7.054], [7.317, 7.693, 6.531], [6.32, 3.353, 6.586], [4.216, 10.102, 12.641], [7.356, 3.52, 10.325], [10.498, 6.438, 8.975], [6.749, 5.962, 11.262], [9.414, 7.87, 10.892], [3.289, 8.769, 6.884], [4.272, 9.977, 7.403], [6.865, 8.396, 10.32], [2.574, 2.976, 11.689], [3.884, 7.118, 16.024], [1.027, 1.058, 6.265], [5.949, 3.143, 9.608], [3.034, 5.487, 8.45], [5.113, 2.212, 10.646], [7.544, 6.204, 7.173], [2.814, 9.514, 12.096], [8.376, 9.32, 8.414], [5.198, 2.295, 12.277], [7.794, 4.697, 11.35], [3.107, 3.1, 7.56], [0.102, 6.146, 7.395], [7.594, 2.522, 6.001], [7.888, 10.376, 6.134], [9.711, 10.428, 10.388], [9.104, 5.886, 6.866], [1.35, 9.315, 8.595], [3.184, 4.307, 12.351], [8.008, 9.652, 12.252], [9.242, 5.205, 10.875], [2.081, 4.222, 8.095], [1.308, 1.248, 7.87], [0.946, 4.78, 7.087], [2.177, 1.953, 5.487], [3.334, 5.452, 11.22], [8.712, 1.345, 8.194], [6.798, 9.758, 11.131], [7.343, 9.203, 7.134], [6.665, 4.953, 6.593], [6.598, 1.748, 12.777], [1.139, 9.95, 6.007], [4.079, 1.221, 12.934], [3.994, 5.619, 9.745], [8.544, 0.18, 9.318], [5.803, 9.532, 7.525], [6.145, 2.661, 8.064], [0.892, 7.412, 6.745], [7.179, 6.339, 8.752], [7.724, 4.319, 12.917], [1.361, 3.602, 9.458], [9.467, 9.317, 11.547], [2.012, 0.276, 8.982], [4.918, 3.121, 5.749], [0.831, 6.48, 11.723], [10.025, 1.533, 5.905], [1.701, 1.031, 10.348], [1.617, 9.514, 13.183], [5.095, 4.491, 9.501], [3.613, 2.255, 6.26], [4.79, 7.02, 9.732], [5.281, 9.879, 11.52], [2.203, 10.045, 22.194], [9.209, 8.373, 23.324], [0.47, 5.937, 21.716], [0.42, 6.695, 19.771], [9.215, 3.052, 21.105], [9.395, 2.939, 17.022], [9.219, 4.947, 22.221], [3.987, 6.0, 17.748], [5.706, 8.372, 19.594], [7.46, 7.128, 23.452], [2.207, 4.968, 18.271], [7.444, 1.48, 20.891], [5.707, 1.981, 22.898], [3.947, 9.31, 20.016], [7.51, 1.935, 17.111], [9.411, 6.234, 14.035], [5.997, 6.952, 14.109], [5.746, 2.304, 19.064], [3.95, 0.646, 22.731], [7.451, 0.645, 22.742], [5.707, 8.382, 23.317], [5.704, 10.264, 18.502], [3.967, 4.031, 20.696], [9.225, 2.166, 19.105], [2.177, 2.254, 19.151], [3.962, 9.568, 24.034], [5.498, 2.042, 15.329], [9.21, 1.977, 22.914], [0.455, 0.779, 18.989], [2.238, 3.169, 17.202], [3.93, 0.684, 18.993], [3.97, 5.94, 21.714], [4.005, 6.72, 19.733], [2.209, 1.981, 22.896], [7.62, 7.188, 16.046], [2.198, 7.474, 21.517], [7.462, 5.984, 17.729], [3.985, 1.477, 20.89], [2.154, 10.218, 18.549], [3.645, 9.748, 16.312], [2.21, 3.074, 21.106], [5.72, 4.954, 22.211], [7.175, 4.503, 16.061], [0.449, 0.643, 22.741], [5.7, 7.474, 21.512], [3.959, 7.126, 23.455], [7.5, 6.724, 19.716], [0.455, 9.563, 24.042], [2.094, 4.693, 13.521], [7.405, 0.816, 18.933], [7.449, 9.566, 24.043], [2.114, 7.512, 17.928], [2.219, 4.951, 22.213], [0.46, 7.122, 23.461], [7.478, 4.036, 20.692], [7.475, 5.938, 21.714], [0.452, 4.03, 20.688], [0.985, 6.608, 15.871], [9.34, 7.432, 17.84], [5.709, 10.046, 22.182], [5.664, 3.143, 17.103], [0.333, 9.38, 19.984], [0.484, 5.884, 17.692], [9.183, 8.283, 19.671], [5.718, 3.069, 21.087], [2.206, 8.377, 23.323], [5.749, 7.55, 17.739], [7.492, 9.363, 19.965], [0.453, 1.493, 20.923], [9.212, 7.47, 21.516], [9.203, 10.041, 22.197], [2.14, 8.401, 19.699], [2.108, 8.452, 16.106], [7.427, 1.32, 14.665], [5.596, 8.216, 15.529], [3.762, 0.982, 15.239], [9.068, 10.137, 18.133], [0.746, 2.386, 13.888], [0.228, 9.273, 15.925], [0.84, 6.306, 13.744], [0.104, 9.506, 12.66], [3.912, 1.755, 17.252], [7.29, 9.756, 15.558], [3.979, 4.243, 16.683], [7.503, 5.671, 14.376], [0.513, 1.725, 17.224], [9.12, 4.822, 17.967], [8.917, 8.916, 16.436], [4.716, 9.609, 14.093], [1.858, 8.119, 13.997], [0.119, 2.558, 11.816], [0.528, 4.132, 16.517], [2.436, 2.475, 15.274], [5.795, 4.959, 18.213], [9.365, 2.321, 15.044]]}, "run_times": ["melt and quench of 2 cells with the learned potential PET-MAD, 64 runs (167 atoms): 2,131 to 6,857 s each on 4 vCPUs (AMD EPYC, Intel Xeon).", "r²SCAN relaxation, 127 runs (167 atoms): 118 to 1,053 s each on 16 vCPUs (AMD EPYC, Intel Xeon).", "HSE06 single point, 4 runs (167 atoms): 379 to 1,100 s each on 16 vCPUs (AMD EPYC)."]}